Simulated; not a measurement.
{"formula": "Na5IrO6", "space_group": "C2/m", "property": "a calculation that gave no result", "of": {"calculation": "magnetocrystalline anisotropy", "settings": {"functional": "r2SCAN", "self-consistent": false}}, "method": {"name": "magnetocrystalline anisotropy, for the crystal as relaxed in r²SCAN", "program": "dft"}, "notes": ["The remaining notes are on the crystal's structure and ground state.", "Without a U, r²SCAN can turn an insulating oxide or halide with moments into a metal.", "The magnetic orders were compared without spin–orbit coupling, which is strong on Ir, and can change which is lowest.", "r²SCAN can give a metal moments that are too large, or that the real one lacks, and can choose the wrong order."], "structure": {"cell": {"a": 5.638, "b": 9.69, "c": 5.548, "beta": 110.56}, "sites": [["Na", "2a", 0, 0, 0], ["Na", "4g", 0, 0.3257, 0], ["Na", "4h", 0, 0.1668, 0.5], ["Ir", "2d", 0, 0.5, 0.5], ["O", "4i", 0.2957, 0, 0.7085], ["O", "8j", 0.212, 0.3596, 0.7169]], "relaxed_in": "r²SCAN", "starting_structure": "a calculated one from the Open Quantum Materials Database"}, "ground_state": {"method": "r²SCAN", "program": "dft", "energy_above_hull_meV_per_atom": 0, "magnetic_order": "ferromagnetic"}, "notes_on_the_results": {"notes": ["The anisotropy is not settled, since the spins' response to spin–orbit coupling could not be solved."]}, "run_times": {"this_calculation": ["r²SCAN single point with force-theorem magnetic anisotropy, stopped by an error (12 atoms, 288 k-points, spin-polarised): 51 s on 16 vCPUs (Intel Xeon)."]}}